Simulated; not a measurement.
{"formula": "MgZn3S4", "space_group": "P-43m", "property": "self-trapping of a carrier as a small polaron", "of": {"carrier": "electron"}, "method": {"name": "r²SCAN supercell at one k-point, searched from several distortions in PBEsol, with the carrier's self-interaction avoided by taking its energy from an orbital of the distorted, neutral cell and its forces from a run with a twentieth of it, and corrected for the cell's size", "program": "VASP 6.6.1, with our DFT code for the permittivities, and pydefect 0.10.1 for the correction", "known_error": "In 34 cases in oxides and halides, of which only three were free holes, it agreed with measurement on whether a carrier traps itself."}, "notes": ["A starting distortion around a single atom was calculated for Zn, and for no other element.", "The remaining notes are on the crystal's structure and ground state.", "The gap in r²SCAN is typically 20 to 30% too narrow, by our tests."], "values": {"trapping_energy_eV": 0.0}, "structure": {"cell": {"a": 5.458}, "sites": [["Mg", "1a", 0, 0, 0], ["Zn", "3c", 0, 0.5, 0.5], ["S", "4e", 0.2562, 0.2562, 0.2562]], "relaxed_in": "r²SCAN", "starting_structure": "a calculated one from the Materials Project"}, "ground_state": {"method": "r²SCAN", "program": "our DFT code", "energy_above_hull_meV_per_atom": 19, "magnetic_order": "none"}, "notes_on_the_results": {"notes": ["The supercell has 48 atoms, and its images lie 9.5 Å apart. In that cell, at one mean-value k-point, away from Γ, VASP relaxed two starting distortions with PBEsol, in which none bound the electron, and then the likeliest that hadn't stayed localised with r²SCAN. In r²SCAN, at that k-point, the undistorted cell's lowest empty orbital is 53% on S and 46% on Zn, counting only what lies within spheres about the atoms, which would miss much of it if it is s-like.", "No self-trapped electron was found. Held on a single Zn (one with 4 S neighbours), it costs 1.22 eV more than a free electron at the conduction-band bottom, and is on the verge of spreading out. So the trapping energy is given as 0. A large polaron, wider than the cell, isn't ruled out."]}, "run_times": {"this_property": ["Our DFT code, r²SCAN single point (8 atoms, 54 k-points): 6 s on 4 vCPUs (AMD EPYC).", "Our DFT code, r²SCAN DFPT Γ-point phonons, permittivity and Born charges with their ground state (8 atoms, 5×5×5 k-mesh, further k-points of its own for the field's response): 27 s on 16 vCPUs (Intel Xeon).", "pydefect, finite-size charge corrections, 2 runs: 2 to 3 s each on 4 vCPUs (Intel Xeon)."]}}